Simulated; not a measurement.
{"formula": "BaLaCuTiO6", "space_group": "Pmma", "property": "refractive index and optical absorption", "method": {"name": "r²SCAN by independent particles, moved to HSE06's gap, without excitons, local fields, phonons or spin–orbit coupling", "program": "dft", "known_error": "We have no test on magnets, and in our tests on 54 other crystals with direct gaps over 1.2 eV, it missed the refractive index measured below the gap by 3% on average."}, "notes": ["HSE06 can hold up moments and open a false gap in a compound of more than divalent copper that is really a metal.", "The onsets share the error of HSE06's gap. In our tests on nine magnetic oxides of copper, HSE06's gap was always wider than the measured one, by 1.4 eV on average.", "The remaining notes are on the crystal's structure and ground state.", "r²SCAN can choose the wrong magnetic order, or give one to a crystal that really has none."], "caution": "Some of these results are doubtful; see the notes after them.", "structure": {"cell": {"a": 5.573, "b": 3.926, "c": 22.075}, "sites": [["Ba", "2e", 0.25, 0, 0.0643], ["Ba", "2e", 0.25, 0, 0.805], ["La", "2e", 0.25, 0, 0.3197], ["La", "2e", 0.25, 0, 0.5612], ["Cu", "2f", 0.25, 0.5, 0.4395], ["Cu", "2f", 0.25, 0.5, 0.6822], ["Ti", "2f", 0.25, 0.5, 0.1934], ["Ti", "2f", 0.25, 0.5, 0.9353], ["O", "2b", 0, 0.5, 0], ["O", "2d", 0, 0.5, 0.5], ["O", "2e", 0.25, 0, 0.1958], ["O", "2e", 0.25, 0, 0.4386], ["O", "2e", 0.25, 0, 0.6765], ["O", "2e", 0.25, 0, 0.9353], ["O", "4j", -0.0002, 0.5, 0.6211], ["O", "4j", 0.0006, 0.5, 0.871], ["O", "4j", 0.0147, 0.5, 0.2579]], "relaxed_in": "r²SCAN", "starting_structure": "a calculated one from the Materials Project"}, "values": {"refractive_index_at_long_wavelengths": 2.81, "electronic_permittivity": 7.88, "refractive_index_at_589_nm": 3.89, "refractive_index_at_589_nm_by_polarisation": {"along a": 3.73, "along b": 4.44, "along c": 3.46}, "birefringence_at_long_wavelengths": 0.176, "birefringence_at_589_nm": 0.984, "abbe_number": null, "onset_of_direct_absorption_at_1_per_μm_eV": 1.87, "onset_above_band_gap_eV": 0.14, "onset_of_direct_absorption_at_10_per_μm_eV": 2.22, "direct_absorption_at_589_nm_per_μm": 6.2, "efficiency_of_an_ideal_solar_cell_0.5_μm_thick_by_direct_absorption_percent": 23.0}, "ground_state": {"method": "r²SCAN", "program": "dft", "energy_above_hull_meV_per_atom": 25, "magnetic_order": "antiferromagnetic"}, "notes_on_the_results": {"notes": ["Every transition is moved up by 1.29 eV, which makes the least direct gap 1.87 eV, as in HSE06. The band gap in HSE06 is 1.72 eV, and without phonons nothing is absorbed between the two.", "The transition across r²SCAN's least direct gap is weak: its Kane energy 2|p|²/m is 0.22 eV, as a mean over polarisations (0.65 along a, 0.00 along b and 0.01 along c). That is summed over the 2 transitions within about 0.03 eV of the lowest. The first transition at that point whose mean Kane energy is 1 eV or more lies 2.71 eV higher.", "Some polarisation reaches 1 per μm at 1.87 eV, and at 2.00 eV all of them do, a spread of 0.13 eV. By axis, it is first reached at 1.87 eV along a, 2.00 eV along b and 2.00 eV along c.", "Up to 9 eV, the mean ε₂, smoothed by 0.1 eV, has peaks of 14 at 2.4 eV and 5.1 at 6.0 eV.", "Light of 589 nm lies above the direct gap, so the index there is the real part of a complex one, which we haven't tested and which can change fast with the wavelength. The mean index doesn't rise from 656 nm to 486, where it is 3.61 and 2.97, so it has no Abbe number.", "Sunlight (AM1.5G) offers 21.9 mA/cm² above the band gap of 1.72 eV, of which a film 500 nm thick on a mirror, with no reflection at its front, absorbs 17.7 by direct transitions. With only the radiative loss of a perfect absorber with that gap, a film's efficiency would be 23.0%. That is as uncertain as the absorption near the edge.", "The shift exceeds the gap that it corrects, so the strength of the absorption near the edge is uncertain. Where that absorption is strong, the index is uncertain too, even at long wavelengths. In a magnet one shift for all transitions is crude, and those within an ion's own shell, which colour many such crystals, are missing. r²SCAN misplaces the f levels of La, so the transitions from or to them are unreliable.", "The remaining notes are on the crystal's structure and ground state.", "Without a U, the gap in r²SCAN of a compound with moments on an open d shell can be several times too narrow."]}, "run_times": {"this_property": ["HSE06 single point with band energies (80 atoms, 9 k-points, bands at 3 k-points, spin-polarised): 3.3 min on 32 vCPUs (Intel Xeon).", "r²SCAN single point with independent-particle optics (80 atoms, 40 k-points, 20-point k-mesh for the optics, 744 bands, k·p interpolation between the k-points, spin-polarised): 13 min on 16 vCPUs (Intel Xeon).", "r²SCAN single point with independent-particle optics (80 atoms, 40 k-points, 1 k-point for the optics, 275 empty bands, spin-polarised): 8.4 min on 16 vCPUs (Intel Xeon).", "Together these used 7.5 vCPU-hours."]}}